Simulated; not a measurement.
{"material": "amorphous HfTiO₄ on GaN", "family": "amorphous insulators on GaN and silicon carbide", "design": {"channel": "GaN", "host": "Ti", "guest": "Hf", "share": 0.5, "nitrogen": 0}, "what": "band alignment of amorphous HfTiO₄ on GaN(0001)", "method": "The line-up is the mean of 10 stacks in r²SCAN, and the insulator's edges are the median of 6 vibrating cells in dielectric-dependent PBE0. All were quenched with the learned potential PET-MAD. The channel's edges are HSE06's, with spin–orbit coupling. The code is our DFT code, but for the channel's lattice and spin–orbit shift and the permittivity, which are VASP's. The interfaces are abrupt, with no interlayer. A stack has a gap if r²SCAN gives it over 0.3 eV at its one k-point. The others are averaged in, and the barriers are unsound if they are the majority. The optical permittivity is from r²SCAN in VASP.", "check_against_measurements": {"summary": "Barriers for holes were compared with 18 photoemission values from three groups, mostly of simple oxides on GaN. A change of insulator within one group's values was 0.63 eV off, against 1.03 eV for predicting no change, but among the metal oxides alone it was hardly better than predicting no change. Barriers for electrons failed the same check (1.6 eV off, no better than no change), and oxynitrides, the interface's own dipole and the other properties are unchecked.", "properties": {"barrier for holes": {"bar": "missed, with an error in a change of 0.63 eV, where 0.5 was allowed and predicting no change gives 1.03", "least_change_taken_as_resolved": "0.65 eV"}}, "failed": {"barrier for electrons": "an error in a change of 1.63 eV, against a bar of 0.50 and 1.60 for predicting no change"}}, "known_limit": "Against 12 measured cases on GaN and SiC, ten of this method's conduction edges were within about 0.8 eV, as often high as low. MgO's was about 3 eV too low, and that of an oxide of Al and Ti 1.5 eV too high. So a change in the barrier for electrons between insulators was no better than predicting none.", "caveats": ["By our own rule, a cell is partly crystallised if its cations' strongest Bragg peak is over half a perfect crystal's. Glassy ones have 0.15 to 0.4 of it, and some lie between.", "The hybrid's gaps of these glasses can miss those of real films by about 2 eV either way. Silica's is 9.9 eV against a measured 8.9 (Afanas'ev and Stesmans, 2000), and MgO's barriers on GaN are 2.3 eV for holes and 0.1 for electrons, against a measured 1.2 and 2.8 (Supardan and colleagues, 2019)."], "against_photoemission": "This very pair wasn't compared. In the check's HfO₂ on GaN, the barrier for holes is 0.31 eV above the median of 2 series of measurements (whose values span 1.3 eV). In the check's TiO₂ on GaN, the insulator's conduction edge over the channel's valence edge is 0.53 eV above one group's measured value, and the barrier for holes is 0.34 eV above one group's measured value. This design may miss by another amount.", "percent_of_stacks_with_a_gap": 100.0, "channel_gap_ev": 3.154, "values": {"electron_barrier_ev": 1.15, "hole_barrier_ev": 0.825, "insulator_gap_ev": 5.129, "density_g_cm3": 6.182, "optical_permittivity": 4.397}, "standard_errors_of_sampling": {"electron_barrier_ev": 0.089, "hole_barrier_ev": 0.087, "insulator_gap_ev": 0.024, "density_g_cm3": 0.017, "optical_permittivity": 0.025}, "partly_crystallised_but_counted_with_the_rest": {"stacks": "0 of 10", "cells_of_the_glass": "0 of 6"}, "definitions": "The barrier for holes is the channel's valence edge less the insulator's, and that for electrons is the insulator's conduction edge less the channel's. By our own rule, the glass's valence edge passes over one filled level for every 20 anions, which in oxides usually puts it 0.2 to 0.7 eV under the highest, and with nitrogen can put it further. Its conduction edge passes over up to as many empty levels that are spread over fewer than ten atoms.", "run_times": ["r²SCAN and HSE06 on the channel's crystal in our DFT code (4 atoms): 11 s on 16 vCPUs (Intel Xeon).", "melt, quench and vibrations of the glass with PET-MAD, 6 runs (102 atoms): 2,140 to 2,190 s each on 4 vCPUs (AMD EPYC).", "r²SCAN relaxation of the glass in our DFT code, 6 runs (102 atoms): 198 to 529 s each on 16 vCPUs (AMD EPYC, Intel Xeon).", "levels of the glass in our DFT code, once with HSE06 and twice with dielectric-dependent PBE0, 6 runs (102 atoms): 435 to 1,007 s each on 16 vCPUs (AMD EPYC, Intel Xeon).", "melt and quench of the insulator on the channel with PET-MAD, 10 runs (285 atoms): 723 to 2,767 s each on 16 vCPUs (AMD EPYC, Intel Xeon).", "r²SCAN relaxation of the stack in our DFT code, 10 runs (375 atoms): 566 to 1,362 s each on 16 vCPUs (AMD EPYC, Intel Xeon)."]}